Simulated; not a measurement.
{"formula": "Zr3GeO8", "space_group": "I-42m", "property": "thermal expansion", "method": {"name": "the quasi-harmonic approximation to first order (Grüneisen's relation), by finite displacements in r²SCAN", "program": "The DFT code for the forces and stresses, with our own scripts for the phonons and their sums", "known_error": "In our test of r²SCAN on 31 insulators without moments, mostly simple and all bonded in three dimensions, the mean coefficient near 300 K was typically 9% from the measured one, and nine in ten were within 20%, while the seven whose axes were compared, all uniaxial, were typically 1 × 10⁻⁶/K off along an axis and 4 at worst, which a crystal that expands more may exceed."}, "notes": ["The phonons are frozen waves at 3 special wavevectors, in supercells of up to 48 atoms, with the crystal pulled and pushed by up to 0.8%.", "The modes and the stiffness are kept as at 0 K, so above 300 K a real crystal's coefficient usually rises further than these do.", "The full quasi-harmonic approximation, which lets the crystal soften as it swells and here, as a simplification, takes each frequency as a straight line in the strain, tends to overshoot in insulators.", "The listed modes are at the volume of 0 K, and their Grüneisen parameters are for pressure from all sides. A single mode's is less sure than a group's, above all at a low frequency.", "Left out are defects, melting and other changes of phase, and any anharmonicity beyond the modes' shift with strain.", "A mean coefficient is over the directions, and at one temperature unless a range is named. The bulk moduli are Reuss's bound. Those at 0 and 300 K are the static lattice's at those temperatures' volumes, so they have only the softening that comes from swelling. The modes are grouped by frequency, and their Grüneisen parameters are weighted by heat capacity. Those, the thermal pressures and any compliances are at the volume of 0 K with zero-point motion, and the mean coefficient is the thermal pressure over three times the modulus there.", "Wavevectors q are in the reciprocal axes of the conventional cell.", "The remaining notes are on the crystal's structure and ground state.", "The gap in r²SCAN is typically 20 to 30% too narrow, by our tests."], "caution": "Some of these results are doubtful; see the notes after them.", "values": {"mean_linear_expansion_at_300_K_1e-6_per_K": 6.4, "expansion_by_axis_at_300_K_1e-6_per_K": {"a": 5.1, "b": 5.1, "c": 8.8}, "thermal_pressure_by_axis_at_300_K_MPa_per_K": {"a": 4.0, "b": 4.0, "c": 4.1}, "compliances_at_0_K_per_TPa": {"S11 + S12": 2.01, "S13": -0.7, "S33": 3.52}, "mean_linear_expansion_by_temperature_1e-6_per_K": {"100 K": null, "200 K": 5.0, "300 K": 6.4, "400 K": 7.1, "500 K": 7.5, "700 K": 7.9, "1000 K": 8.1, "1300 K": 8.2}, "mean_linear_expansion_from_300_to_1000_K_1e-6_per_K": 7.6, "fully_quasi_harmonic_expansion_at_300_K_1e-6_per_K": 6.6, "mean_gruneisen_parameter_at_300_K": 1.46, "mean_frequency_by_third_of_the_modes_cm-1": {"lowest": 175, "middle": 356, "highest": 636}, "gruneisen_parameter_by_third_of_the_modes": {"lowest": 1.6, "middle": 1.3, "highest": 1.4}, "part_of_mean_expansion_by_third_of_the_modes_1e-6_per_K": {"lowest": 3.0, "middle": 2.0, "highest": 1.3}, "thermal_pressure_at_300_K_MPa_per_K": 4.0, "zero_point_swelling_percent_of_volume": 0.65, "volume_at_300_K_Å3_per_atom": 11.1, "density_at_300_K_g_per_cm3": 5.91, "static_bulk_modulus_GPa": 216, "bulk_modulus_at_0_K_GPa": 211, "bulk_modulus_at_300_K_GPa": 208, "heat_capacity_at_constant_pressure_at_300_K_J_per_K_mol_atoms": 18.6, "specific_heat_at_300_K_J_per_g_K": 0.47, "calculated_wavevectors": [{"at": "q = (1/4, 0, 1/4)", "percent_of_zone": 25.0, "modes_as_cm-1_and_gruneisen_parameter": [[64, 2.5], [70, 1.8], [115, 3.8], [139, 2.3], [162, 1.7], [165, 1.8], [181, 1.23], [207, 1.41], [221, 0.23], [229, 0.8], [235, 1.12], [243, 1.61], [255, 1.36], [271, 1.24], [294, 1.12], [299, 1.68], [324, 0.5], [342, 1.28], [345, 1.11], [371, 1.41], [403, 1.11], [429, 1.24], [437, 1.24], [474, 1.57], [495, 1.83], [505, 1.8], [537, 1.58], [548, 1.35], [571, 1.54], [625, 1.52], [673, 1.15], [699, 1.1], [730, 1.14], [747, 1.05], [762, 0.96], [789, 0.93]]}, {"at": "q = (1/4, 0, 3/4)", "percent_of_zone": 25.0, "modes_as_cm-1_and_gruneisen_parameter": [[75, 2.5], [102, 3.3], [119, 5.0], [136, 2.1], [152, 1.6], [165, 1.8], [183, 0.52], [193, 0.92], [209, 0.6], [226, 0.42], [227, 0.9], [250, 1.86], [254, 1.39], [258, 2.03], [265, 1.85], [311, 0.55], [326, 0.82], [344, 1.06], [359, 1.09], [363, 1.32], [423, 1.07], [431, 1.26], [435, 1.36], [482, 1.36], [504, 1.72], [509, 1.47], [533, 1.76], [549, 1.64], [560, 1.59], [626, 1.43], [640, 1.33], [700, 1.04], [735, 1.07], [752, 1.13], [764, 0.97], [777, 0.99]]}, {"at": "q = (1/2, 1/4, 1/4)", "percent_of_zone": 50.0, "modes_as_cm-1_and_gruneisen_parameter": [[116, 2.1], [122, 2.6], [130, 1.8], [139, 2.1], [169, 0.9], [175, 1.6], [192, 1.17], [200, 1.36], [221, 1.89], [224, 0.86], [232, 1.07], [244, 0.47], [260, 1.25], [263, 1.52], [290, 0.95], [303, 1.7], [336, 1.5], [344, 1.24], [354, 1.14], [363, 1.52], [419, 1.33], [433, 1.28], [442, 1.23], [483, 1.19], [512, 1.8], [521, 1.56], [534, 1.46], [550, 1.65], [560, 1.6], [581, 1.62], [638, 1.18], [662, 1.1], [745, 1.07], [755, 0.99], [766, 1.0], [783, 0.97]]}]}, "measured": ["Measured: volume 10.91 Å³/atom (diffraction)."], "structure": {"cell": {"a": 5.015, "c": 10.493}, "sites": [["Zr", "2a", 0, 0, 0], ["Zr", "4d", 0, 0.5, 0.25], ["Ge", "2b", 0, 0, 0.5], ["O", "8i", 0.1961, 0.1961, 0.1598], ["O", "8i", 0.2132, 0.2132, 0.4113]], "relaxed_in": "r²SCAN", "starting_structure": "a measured one from the Crystallography Open Database"}, "ground_state": {"method": "r²SCAN", "program": "dft", "energy_above_hull_meV_per_atom": 2, "magnetic_order": "none"}, "notes_on_the_results": {"notes": ["As a check, a set that samples the zone more coarsely (3 special wavevectors, in supercells of up to 24 atoms) gives a mean coefficient of 7.2 × 10⁻⁶/K and a mean Grüneisen parameter of 1.64. Along an axis the two sets' coefficients differ by up to 1.2 × 10⁻⁶/K. Both sets were chosen by the learned potentials PET-OMAD and PET-MAD, which give 7.1 and 6.9 × 10⁻⁶/K for the mean coefficient, on structures that the potentials relaxed and DFT didn't.", "At 100 K these wavevectors give a mean coefficient of 2.6 × 10⁻⁶/K, which may be far off and isn't counted as a result, since they stand poorly for the lowest modes.", "In the coarser set of wavevectors, the Grüneisen parameters of the groups of modes differ by up to 0.53, and their mean frequencies by up to 1%.", "No mode at these wavevectors has a negative Grüneisen parameter.", "In DFT the crystal has no imaginary mode at the wavevectors that were calculated for these numbers, near the volume that zero-point motion gives it. It is stable throughout the zone in the learned potentials PET-OMAD, PET-MAD and PET-OMat, on structures that the potentials relaxed and DFT didn't.", "A separate calculation of its harmonic spectrum, by frozen waves, found no imaginary mode at its own wavevectors."]}, "run_times": {"this_property": ["The learned potential PET-OMAD, relaxation, and quasi-harmonic phonons in supercells (12-atom unit cell): 85 s on 4 vCPUs (Intel Xeon).", "The learned potential PET-MAD, relaxation, and quasi-harmonic phonons in supercells (12-atom unit cell): 1.9 min on 4 vCPUs (Intel Xeon).", "The learned potential PET-OMat, relaxation, and quasi-harmonic phonons in supercells (12-atom unit cell): 88 s on 4 vCPUs (Intel Xeon).", "r²SCAN single point, 126 runs: from 5 s to 51 s (both of those: 12 atoms, 200 k-points) on 4 vCPUs, summing to 49 min.", "r²SCAN single point, 324 runs: from 7 s (24 atoms, 48 k-points) to 36 s (48 atoms, 24 k-points) on 16 vCPUs (AMD EPYC), summing to 1.8 h.", "Together these used 33 vCPU-hours."]}}